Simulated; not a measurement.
{"material": "amorphous Si₆₅N₃₅ at 2.270 g/cm³", "nominal_atomic_percent": {"N": 35.0, "Si": 65.0}, "how_its_cells_were_made": "Learned potentials (NEPs) cooled 6 melts of about 99 atoms (starting temperature 3100 to 3400 K) at 5.5 to 23 K/ps, at the stated density. Of several coolings of each, the amorphous one of lowest energy was annealed by the learned potential PET-MAD. The amorphous ones were 6 from NEP89. VASP, in r²SCAN+rVV10 without spin, then relaxed each glass's atoms at 0 K. Springs hindered gas molecules from forming while it was hot. The density is an input. So fast a quench leaves far more dangling bonds than a real film has, and the composition may really crystallise or unmix.", "cell": "Number 2 of 6. One cell's values scatter about the glass's.", "atoms_in_the_cell": {"N": 34, "Si": 64}, "structure": {"method": "A learned potential's quench, last relaxed in r²SCAN+rVV10 by our DFT code.", "cubic_cell_side_angstrom": 11.848, "positions_angstrom": {"N": [[6.48, 5.42, 1.24], [6.24, 7.88, 11.45], [6.83, 2.61, 11.67], [11.42, 9.25, 5.19], [9.94, 6.85, 5.74], [4.82, 0.17, 6.67], [4.07, 7.13, 0.99], [10.26, 4.34, 4.0], [4.37, 11.21, 3.97], [8.77, 3.7, 1.53], [5.77, 3.63, 9.11], [8.27, 8.36, 7.76], [7.19, 6.98, 5.68], [8.18, 4.49, 5.9], [5.64, 9.46, 2.0], [5.56, 0.42, 1.68], [5.8, 9.42, 5.41], [10.38, 8.58, 2.76], [6.48, 9.96, 9.35], [6.7, 2.25, 6.69], [10.75, 1.96, 2.66], [5.43, 4.88, 6.56], [6.5, 0.93, 9.01], [7.82, 7.78, 1.81], [7.15, 11.35, 3.92], [5.6, 7.12, 3.47], [9.96, 11.32, 3.58], [8.28, 1.04, 1.83], [7.47, 11.11, 6.9], [8.77, 1.94, 4.54], [8.66, 9.28, 5.07], [7.18, 11.72, 11.38], [10.28, 6.04, 1.5], [8.52, 6.01, 3.36]], "Si": [[9.89, 10.22, 9.8], [3.01, 3.25, 10.87], [1.71, 1.94, 7.84], [3.27, 5.96, 8.66], [8.51, 0.51, 3.5], [11.47, 11.8, 10.67], [1.92, 9.7, 8.7], [2.09, 7.23, 5.35], [1.05, 0.46, 4.62], [5.41, 3.3, 7.34], [2.64, 2.36, 4.68], [11.38, 0.32, 2.88], [4.5, 8.09, 2.43], [5.44, 6.36, 0.11], [3.76, 1.67, 6.67], [6.41, 0.62, 7.29], [7.95, 10.03, 8.28], [2.84, 8.01, 11.84], [7.58, 6.9, 8.67], [0.32, 10.99, 0.98], [0.52, 3.85, 11.11], [9.22, 3.07, 9.5], [3.85, 0.29, 1.14], [5.93, 8.32, 9.79], [11.77, 1.93, 6.19], [5.7, 7.67, 5.16], [3.29, 0.63, 3.39], [6.96, 6.48, 2.58], [8.86, 5.31, 10.36], [9.56, 2.15, 1.38], [7.52, 4.21, 0.39], [4.15, 6.2, 6.43], [2.65, 9.32, 6.48], [9.38, 7.33, 2.26], [8.4, 10.48, 11.74], [4.48, 10.6, 5.63], [11.66, 8.59, 9.22], [9.26, 5.43, 4.94], [1.7, 0.13, 9.48], [3.49, 8.14, 9.62], [0.4, 7.71, 11.45], [7.3, 10.33, 5.32], [1.15, 10.0, 4.9], [8.58, 7.91, 6.11], [10.94, 5.79, 11.69], [5.74, 11.0, 2.89], [10.42, 2.62, 4.26], [0.02, 8.78, 1.76], [2.58, 10.18, 1.09], [7.03, 5.57, 6.68], [10.67, 2.12, 11.13], [3.62, 0.87, 10.74], [8.23, 2.71, 6.03], [6.93, 2.48, 9.82], [2.17, 8.84, 3.05], [6.05, 11.52, 10.09], [10.07, 9.67, 4.14], [9.91, 2.15, 7.49], [4.73, 4.75, 10.09], [11.54, 7.68, 6.05], [6.92, 8.9, 0.87], [9.57, 4.84, 2.49], [1.72, 4.01, 9.04], [6.9, 1.06, 0.76]]}}, "density": {"method": "It's an input.", "g_per_cm3": 2.27}, "pressure": {"method": "The static pressure at that density, in r²SCAN+rVV10 by our DFT code.", "known_error": "It was within 1.5 GPa of VASP's in 19 films. It depends on the quench, and isn't a prediction of a deposited film's stress.", "gpa": -6.2}, "thermal_conductivity": {"method": "Calculated by the harmonic theory of Allen and Feldman, in r²SCAN+rVV10 without spin, by our plane-wave PAW DFT code. That relaxed the cell's atoms again at its volume, to 0.003 eV/Å, and found its force constants by perturbation theory, at 500 eV and the k-point (¼, ¼, ¼). They were interpolated to 4×4×4 wavevectors. The long-ranged forces of the Born charges are left out in this cell, where the filled and empty levels at that k-point, which may be a defect's, lie within 0.5 eV, and the levels there are smeared by 0.05 eV. A mode's diffusivity sums its couplings to the others by the heat flux, and we gave that sum's delta function a Gaussian's standard deviation of 1.3 meV, which is four spacings of the lower half of the modes. The modes have Bose–Einstein statistics, and the structure is frozen at every temperature. Anharmonicity, the long free paths of sound waves, any electrons' heat and a film's interfaces are left out.", "known_error": "It failed its check, and can read far too low. For 17 films of silicon nitride, silicon and carbon at room temperature, it gave a median 0.7 of the measured value, and 0.4 to 1.0 for eight in ten. It told them apart no better than one constant does. Hydrogenated silicon came out at a third of the measured value, and a bulk diamond-like carbon at under a tenth. Three carbon films read 0.8 to 1.5 at room temperature, and 0.4 to 0.9 at 100 K.", "cautions": ["Some of these results are doubtful; see the notes after them."], "at_300_k_w_per_m_k": 0.778, "along_x_y_and_z_at_300_k_w_per_m_k": [0.668, 0.894, 0.771], "by_temperature_w_per_m_k": {"100 K": 0.384, "150 K": 0.553, "200 K": 0.661, "250 K": 0.731, "300 K": 0.778, "400 K": 0.833, "500 K": 0.862, "600 K": 0.88}, "notes_on_the_results": {"cautions": ["In this cell, halving or doubling the Gaussian changes the value at 100 K by 13%."]}}, "notes_on_the_results": {"remarks": ["The cells that count have small voids, as 3% of their volume lies over 2.5 Å from any atom."]}, "run_times": ["r²SCAN+rVV10 relaxation, perturbation theory and Allen–Feldman sums in our DFT code (98 atoms): 649 s on 16 vCPUs (AMD EPYC)."]}